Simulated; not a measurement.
{"formula": "SrS3", "space_group": "Aea2", "property": "dielectric response", "method": {"name": "r²SCAN perturbation theory for the field, and r²SCAN+rVV10 finite displacements for the vibrations, at 0 K", "program": "dft", "known_error": "In our tests against measurements, in r²SCAN, electronic permittivities of main-group and closed-shell compounds were typically 4% too high (65 crystals), and static ones under 20 were 4% off (85, mostly measured at room temperature)."}, "notes": ["In our tests on crystals that have gaps under 1.5 eV and no Pb or Bi, the electronic permittivity was up to 40% off.", "The indices and the reflectance, at normal incidence, hold well below the gap and above the vibrations, and the polarisability is by Clausius and Mossotti's relation. A single permittivity is a mean over directions, and the single index and the reflectance follow from the mean electronic permittivity. The principal indices are listed lowest first, and the birefringence is their spread.", "Tensors have x along a and y in the plane of a and b, and a Born tensor is that of the atom at its site's listed position, with a row for each direction of the field. An element's sites are numbered in the structure's order.", "The listed frequencies are harmonic, at Γ and transverse, with each degenerate set given once. Stability away from Γ wasn't calculated.", "The remaining notes are on the crystal's structure and ground state.", "A real form can lie above another if it is made at high pressure or temperature. DFT can also misrank two forms, as r²SCAN puts rutile above anatase, and hcp Co above bcc.", "The gap in r²SCAN+rVV10 is typically 20 to 30% too narrow, by our tests."], "caution": "Some of these results are doubtful; see the notes after them.", "structure": {"cell": {"a": 6.825, "b": 8.121, "c": 7.088}, "sites": [["Sr", "4a", 0, 0, 0], ["S", "4a", 0, 0, 0.4635], ["S", "8b", 0.1394, 0.1673, 0.6405]], "relaxed_in": "r²SCAN+rVV10", "starting_structure": "a calculated one from the Materials Project"}, "values": {"static_permittivity": 10.7, "electronic_permittivity": 4.96, "ionic_permittivity": 5.73, "refractive_index": 2.23, "principal_refractive_indices": [2.198, 2.202, 2.281], "birefringence": 0.083, "reflectance_below_the_gap": 0.145, "electronic_polarisability_Å3_per_formula_unit": 13.3, "static_permittivity_tensor": [[15.7, 0, 0], [0, 8.35, 0], [0, 0, 8.02]], "electronic_permittivity_tensor": [[4.85, 0, 0], [0, 5.2, 0], [0, 0, 4.83]], "born_charges_e": [{"site": "Sr", "mean": 2.52, "tensor": [[2.56, 0.32, 0], [-0.11, 2.46, 0], [0, 0, 2.53]]}, {"site": "S1", "mean": 0.03, "tensor": [[-0.13, 0.65, 0], [0.47, 0.42, 0], [0, 0, -0.18]]}, {"site": "S2", "mean": -1.28, "tensor": [[-1.22, -0.03, -0.09], [0.1, -1.44, -0.15], [0.03, 0.19, -1.17]]}], "infrared_active_frequencies_cm-1": [42, 62, 88, 102, 102, 116, 138, 173, 185, 190, 207, 219, 265, 475, 480, 480], "permittivity_that_each_adds": [2.85, 0.02, 0.26, 0.06, 0.32, 0.29, 0.93, 0.0, 0.03, 0.01, 0.43, 0.37, 0.1, 0.05, 0.01, 0.02], "other_optical_frequencies_cm-1": [82, 136, 199, 249, 473], "highest_polar_longitudinal_frequency_cm-1": 483}, "ground_state": {"method": "r²SCAN+rVV10", "program": "dft", "energy_above_hull_meV_per_atom": 22, "magnetic_order": "none"}, "notes_on_the_results": {"notes": ["The least direct gap is only 1.25 eV in r²SCAN, whose gaps are usually too narrow, so the electronic permittivity and the figures that follow from it may be too large. In our tests r²SCAN's ε∞ was 7% above measurement in GaAs, but 29% in Cu₂O, whose band edge has d states.", "Of the 5.73 that the ions add to the mean permittivity, 2.85 comes from the vibration at 42 cm⁻¹ (kinetic energy 52% S and 48% Sr) and 0.93 from that at 138 cm⁻¹ (54% S and 46% Sr). The polar vibrations' mean frequency, weighted by what each adds and taken over inverse squares, is 57 cm⁻¹.", "The lowest optical vibration's kinetic energy is 52% S and 48% Sr, and the highest one's 100% S.", "In this method a strain lowers the structure's energy, so it is mechanically unstable, and these values are for it undistorted.", "The remaining notes are on the crystal's structure and ground state.", "Another structure of this formula, one built by analogy with a form of BaS₃, in space group P-42_1m, lies 10 meV per atom below the crystal."]}, "run_times": {"this_property": ["r²SCAN+rVV10 finite-difference Γ-point phonons with their ground state, 2 runs (8 atoms): 78 s (128 k-points) and 4.6 min (500 k-points) on 16 vCPUs (Intel Xeon).", "r²SCAN DFPT permittivity and Born charges with their ground state (8 atoms, 128 k-points, further k-points of its own for the field's response): 29 s on 16 vCPUs (Intel Xeon).", "Together these used 1.7 vCPU-hours."]}}